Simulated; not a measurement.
{"formula": "Sr2PdNpO6", "space_group": "C2/m", "property": "band gap", "method": {"name": "HSE06, without phonons or spin–orbit coupling", "program": "dft", "known_error": "We have no test on such magnets, and in our tests on four magnetic dioxides of actinides HSE06 missed the measured gap by 0.3 eV on average."}, "notes": ["Whether the gap is direct is judged in the zone of the magnetic cell, which is twice as large as the crystal's primitive cell and folds its bands.", "Spin–orbit coupling, which is left out, splits a partly filled f shell, and may change this gap markedly.", "The remaining notes are on the crystal's structure and ground state.", "A partly filled 5f shell has several states in r²SCAN, and a calculation can end in one that is up to 0.1 eV per atom above the lowest, with another gap and another ranking of the magnetic orders.", "The ground state's moments on neptunium are the spins alone, without the orbital moments that spin–orbit coupling brings. The real moments on neptunium, and their order, may be quite different, or they may vanish.", "r²SCAN puts the filled 5f levels of neptunium too high and the empty ones too low, so the real gap may be much wider than r²SCAN's, as it was by 1.5 to 2 eV in our tests of three dioxides.", "r²SCAN can choose the wrong magnetic order, or give one to a crystal that really has none."], "values": {"band_gap_eV": 2.58, "gap_type": "direct", "least_direct_gap_eV": 2.58, "band_gap_with_spin_orbit_eV": null}, "structure": {"cell": {"a": 11.033, "b": 5.623, "c": 5.326, "beta": 114.88}, "sites": [["Sr", "4i", 0.238, 0, 0.7094], ["Pd", "2a", 0, 0, 0], ["Np", "2d", 0, 0.5, 0.5], ["O", "4i", 0.317, 0, 0.2114], ["O", "8j", 0.0732, 0.2423, 0.3062]], "relaxed_in": "r²SCAN", "starting_structure": "a calculated one from the Alexandria database"}, "ground_state": {"method": "r²SCAN", "program": "dft", "energy_above_hull_meV_per_atom": 57, "band_gap_eV": 1.18, "band_gap_with_spin_orbit_eV": 1.17, "magnetic_order": "antiferromagnetic"}, "notes_on_the_results": {"notes": ["HSE06 with spin–orbit coupling isn't set up here for magnets. The change that the coupling makes in r²SCAN would leave a gap of 2.57 eV, but what it does to this partly filled shell there needn't hold in HSE06."]}, "run_times": {"this_property": ["HSE06 single point with band energies, 2 runs (20 atoms, 24 k-points, bands at 6 k-points, spin-polarised): 6.3 to 6.5 min each on 16 vCPUs (Intel Xeon).", "PBEsol+U single point, 2 runs (20 atoms, 8 k-points, spin-polarised): 18 to 24 s each on 4 vCPUs (Intel Xeon).", "PBEsol+U search for the lowest filling of the orbitals (20 atoms, 8 k-points, spin-polarised, light settings): 23 s on 4 vCPUs (Intel Xeon).", "Together these used 3.5 vCPU-hours."]}}